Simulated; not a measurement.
{"formula": "Hf3Ti2Zn3", "space_group": "Immm", "property": "magnetic moments under pressure", "method": {"name": "r²SCAN, from cells of slightly less and more volume with the shape and atoms relaxed, at 0 K", "program": "dft", "known_error": "In our tests of r²SCAN on three strongly magnetic metals, the net moment's fall with pressure was within 12% of the measured one in two of them, but three times too small in YFe₂, and in 29 crystals whose d ln m/d ln V was 1 or more, another meta-GGA found no magnetic order in half, and typically differed by a factor of two in the rest."}, "notes": ["The values leave out spin–orbit coupling.", "The remaining notes are on the crystal's structure and ground state.", "r²SCAN can give a metal moments that are too large, or that the real one lacks, and can choose the wrong order."], "caution": "The crystal's structure or ground state is in some doubt; see the notes after the results.", "values": {"log_moment_slope_with_log_volume": 1.38, "hydrostatic_bulk_modulus_GPa": 120}, "structure": {"cell": {"a": 3.287, "b": 4.586, "c": 18.828}, "sites": [["Hf", "2a", 0, 0, 0], ["Hf", "4j", 0.5, 0, 0.3747], ["Ti", "4i", 0, 0, 0.2427], ["Zn", "2c", 0.5, 0.5, 0], ["Zn", "4j", 0.5, 0, 0.1266]], "relaxed_in": "r²SCAN", "starting_structure": "a calculated one from the Alexandria database"}, "ground_state": {"method": "r²SCAN", "program": "dft", "energy_above_hull_meV_per_atom": 42, "magnetic_order": "ferromagnetic", "kind_of_order_is_decided_in_this_method": false}, "notes_on_the_results": {"notes": ["With 2% less and more volume (steps of 0.02 in ln V), and the shape and atoms relaxed, in the same magnetic order, the pressure changes by +2.49 and −2.30 GPa, which is a bulk modulus of 120 GPa. Each 1% of volume changes a by 0.31%, b by 0.34% and c by 0.35%.", "The integral of the spin density's size, which is 0.24 μB per atom, changes by −2.72% when squeezed and by +2.79% when stretched, so d ln m/d ln V is 1.38. The net moment changes by −0.002 and 0.000 μB per formula unit.", "The remaining notes are on the crystal's structure and ground state.", "The magnetic order is undecided, since the lowest states are too close to rank with confidence."]}, "run_times": {"this_property": ["r²SCAN relaxation in a fixed cell, 8 runs (8 atoms, 640 k-points, spin-polarised): from 28 s (1 step) to 95 s (4 steps) on 16 vCPUs (Intel Xeon), summing to 5.7 min."]}}